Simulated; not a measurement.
{"formula": "FeS2", "space_group": "Pa-3", "property": "lattice thermal conductivity", "of": {"temperature_K": 300}, "method": {"name": "the phonons' Boltzmann equation with three-phonon, four-phonon and isotope scattering, and wave-like tunnelling between branches, on forces from r²SCAN", "program": "The DFT code, phono3py 4.13 and FourPhonon 1.3, with our own scripts for the force constants", "known_error": "In our test of r²SCAN near 300 K on 44 crystals that are bonded in three dimensions, it lay typically 13% above single crystals' measured values and 50% above polycrystals', and one in ten was off by a factor of 2."}, "notes": ["The conductivity is a mean over directions, for the perfect lattice as it is at 0 K, whether or not that survives to this temperature.", "The force constants were fitted to the forces in 62 randomly displaced supercells, with Born charges found by perturbation theory with r²SCAN.", "The strongest bonds set the cubic forces' share, which says little of a loosely held atom.", "The carriers' medians are weighted by the heat that each mode carries, and that of the free path needn't be the product of the other two. These medians follow whichever modes still carry the heat, so more scattering can raise them.", "Branches are counted from the lowest at each wavevector.", "The phonons' mesh has 729 wavevectors, and a listed mode's share of the heat is that of all its equivalent wavevectors together. The modes nearest Γ also stand for the longer waves that the mesh misses, so their shares, and those of the lowest frequencies, depend on the mesh.", "Tunnelling between branches is in the conductivity, and is left out of the shares of the heat and of the medians.", "The grains' walls are taken to scatter every phonon.", "Wavevectors q are in the reciprocal axes of the conventional cell.", "The remaining notes are on the crystal's structure and ground state.", "A real form can lie above another if it is made at high pressure or temperature. DFT can also misrank two forms, as r²SCAN puts rutile above anatase, and hcp Co above bcc."], "structure": {"cell": {"a": 5.403}, "sites": [["Fe", "4a", 0, 0, 0], ["S", "8c", 0.385, 0.385, 0.385]], "relaxed_in": "r²SCAN", "starting_structure": "a measured one from the Crystallography Open Database"}, "values": {"conductivity_W_per_m_K": 43, "isotopically_pure_conductivity_W_per_m_K": 46, "conductivity_in_100_nm_grains_W_per_m_K": 27, "frequency_below_which_heat_is_carried_in_100_nm_grains_cm-1": {"50%": 195, "90%": 319}, "percent_of_heat_by_the_lowest_three_branches_in_100_nm_grains": 50, "lattice_thermal_diffusivity_mm2_per_s": 17, "isochoric_heat_capacity_MJ_per_m3_K": 2.56, "heat_carriers": {"median_free_path_nm": 52, "median_speed_km_per_s": 4.3, "median_lifetime_ps": 13, "percent_of_heat_capacity_that_carries_half_the_heat": 5.4}, "frequency_below_which_heat_is_carried_cm-1": {"50%": 174, "90%": 308}, "percent_of_heat_by_frequency_cm-1": {"0 to 50": 5, "50 to 100": 15, "100 to 150": 19, "150 to 200": 22, "200 to 250": 17, "250 to 300": 10, "300 to 350": 10, "over 350": 2}, "percent_of_heat_by_branch": {"1": 22, "2": 19, "3": 18, "4": 6, "5": 7, "6": 3, "7 to 36": 25}, "modes_that_carry_the_most_heat": [{"branch": 3, "at": "q = (1/9, 1/9, 0)", "equivalent_wavevectors": 12, "frequency_cm-1": 78, "speed_km_per_s": 7.9, "lifetime_ps": 24, "percent_of_heat": 2.4}, {"branch": 3, "at": "q = (1/9, 0, 0)", "equivalent_wavevectors": 6, "frequency_cm-1": 61, "speed_km_per_s": 8.8, "lifetime_ps": 26, "percent_of_heat": 1.9}, {"branch": 1, "at": "q = (1/9, 1/9, 0)", "equivalent_wavevectors": 12, "frequency_cm-1": 47, "speed_km_per_s": 4.9, "lifetime_ps": 47, "percent_of_heat": 1.8}, {"branch": 3, "at": "q = (2/9, 1/9, 1/9)", "equivalent_wavevectors": 24, "frequency_cm-1": 133, "speed_km_per_s": 7.3, "lifetime_ps": 12, "percent_of_heat": 1.6}, {"branch": 2, "at": "q = (1/9, 0, 0)", "equivalent_wavevectors": 6, "frequency_cm-1": 34, "speed_km_per_s": 4.9, "lifetime_ps": 70, "percent_of_heat": 1.6}, {"branch": 1, "at": "q = (1/9, 0, 0)", "equivalent_wavevectors": 6, "frequency_cm-1": 33, "speed_km_per_s": 4.8, "lifetime_ps": 66, "percent_of_heat": 1.4}, {"branch": 3, "at": "q = (2/9, 2/9, 1/9)", "equivalent_wavevectors": 24, "frequency_cm-1": 156, "speed_km_per_s": 6.7, "lifetime_ps": 13, "percent_of_heat": 1.4}, {"branch": 3, "at": "q = (1/9, 1/9, 1/9)", "equivalent_wavevectors": 8, "frequency_cm-1": 92, "speed_km_per_s": 7.5, "lifetime_ps": 25, "percent_of_heat": 1.3}], "heat_capacity_weighted_anharmonic_linewidth_percent_of_frequency": 0.18, "cubic_forces_at_classical_thermal_displacements_percent_of_harmonic": 10, "four_phonon_percent_of_heat_carrying_phonons_scattering": 6, "tunnelling_percent_of_conductivity": 1}, "measured": ["The measured thermal conductivity of the lattice is 47.8 W/(m K), at room temperature, on a single crystal (quoted by Mukherjee and Subedi, arXiv:2411.04771, 2024).", "Defects scatter too, so a real sample's value tends to lie below a perfect crystal's.", "Measured: thermal conductivity 37.9 W/(m K) (pyrite, 273 K).", "Measured: thermal conductivity 47.8 W/(m K) (single crystal, 295 K)."], "ground_state": {"method": "r²SCAN", "program": "dft", "energy_above_hull_meV_per_atom": 11, "magnetic_order": "none"}, "notes_on_the_results": {"notes": ["The conductivity would be 8% higher without four-phonon scattering, and 2% lower in the relaxation-time approximation.", "Our own correction for the longest sound waves, which phono3py's mesh samples poorly, gives 5% of the conductivity.", "By the fitted force constants, the lowest optical mode at Γ is 219 cm⁻¹, with 70% of its kinetic energy on Fe and 30% on S; and the lowest mode of the waves that double the cell, at X, is 142 cm⁻¹, moving the atoms mostly across the wavevector, with 51% of its kinetic energy on S and 49% on Fe.", "A separate calculation of its harmonic spectrum, by frozen waves, found no imaginary mode at its own wavevectors.", "The remaining notes are on the crystal's structure and ground state.", "The crystal lies 11 meV per atom above another structure of this formula, a measured one (COD 9013067) in space group Pnnm.", "At its size, the gap in r²SCAN is typically 20 to 40% too narrow, by our tests, and can be under half the real one."]}, "run_times": {"this_property": ["Drawing of randomly displaced supercells: 1 s on 4 vCPUs (AMD EPYC).", "r²SCAN single point, 53 runs: from 10 s (36 atoms, 9 k-points) to 64 s (48 atoms, 12 k-points) on 4 vCPUs, summing to 26 min.", "r²SCAN single point (60 atoms, 12 k-points): 3 s on one H100 GPU.", "r²SCAN single point, 12 runs: from 5 s (36 atoms, 18 k-points) to 56 s (60 atoms, 12 k-points) on 16 vCPUs, summing to 3.0 min.", "r²SCAN DFPT permittivity and Born charges with their ground state (12 atoms, 128 k-points, further k-points of its own for the field's response): 75 s on 4 vCPUs (AMD EPYC 7R43).", "phono3py and FourPhonon, phonon Boltzmann transport with three-phonon scattering and randomly sampled four-phonon processes, after a fit of force constants to given forces (12 atoms, 729 three-phonon q-points): 1.7 min on 16 vCPUs (Intel Xeon).", "Together these used 3.1 vCPU-hours and 3 s of an H100."]}}